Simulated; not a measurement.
{"formula": "LaSc2S4", "space_group": "Cmcm", "property": "optical response and colour of a metal", "method": {"name": "r²SCAN", "program": "dft", "known_error": "In our tests on 21 metals, its reflectance near 633 nm missed the measured one by 4 percentage points in the median, but by 19 to 28 in copper, TiN and AuAl₂, and in an earlier test by 38 in VN."}, "notes": ["The spectrum is that of independent particles, without local fields or spin–orbit coupling. The free electrons' damping isn't calculated, but taken as 0.1 eV. The transitions between bands are smeared by 0.1 eV, and their lifetimes, which would smooth peaks and dips, are left out.", "A reflectance is a flat surface's at normal incidence, and the colour is that of its mirror reflection in daylight. They and ε are means over polarisations. The film is free-standing and has that mean ε, and the sunlight is AM1.5G. The sphere is far smaller than the wavelength, and a value for a range is a mean over photon energy. The dip is the lowest clear local minimum from 390 to 750 nm, and its place is only rough.", "r²SCAN misplaces the f levels of La, so the transitions from or to them are unreliable.", "The lowest plasmon is taken as the first energy at which ε₁ rises through zero with an ε₂ under 2, or under 5 if that zero is sharp. The strongest peak of energy loss can lie far higher."], "structure": {"cell": {"a": 3.813, "b": 12.258, "c": 12.746}, "sites": [["La", "4c", 0, 0.1183, 0.25], ["Sc", "8f", 0, 0.3709, 0.0623], ["S", "4a", 0, 0, 0], ["S", "4c", 0, 0.4435, 0.25], ["S", "8f", 0, 0.2684, 0.6141]], "relaxed_in": "r²SCAN", "starting_structure": "a calculated one from the Alexandria database"}, "values": {"unscreened_plasma_energy_of_free_electrons_eV": 2.33, "least_unscreened_plasma_energy_over_polarisations_eV": 1.53, "polarisation_of_plasmon_and_onset": "along a", "lowest_plasmon_eV": 1.34, "interband_onset_eV": null, "width_of_clear_window_above_plasmon_eV": 0.0, "reflectance_percent": {"450 nm": 22, "550 nm": 17, "633 nm": 13, "650 nm": 12}, "permittivity_at_633_nm": {"ε1": 4.3, "ε2": 0.74}, "dip_in_reflectance": {"wavelength_nm": 720, "reflectance_percent": 10}, "interband_ε2": {"0.5 eV": 11, "0.75 eV": 15, "1 eV": 6.5, "1.25 eV": 4.4, "1.5 eV": 1.9, "2 eV": 0.63, "3 eV": 0.71, "5 eV": 8.1}, "colour_CIELAB": {"L*": 48, "a*": -3, "b*": -11, "C*": 11}, "sunlight_absorbed_by_an_opaque_piece_percent": 73, "daylight_through_a_10_nm_film_percent": 88, "width_of_hyperbolic_range_eV": 0.23, "absorption_of_a_small_sphere_in_water_um2_per_um3": {"400 to 700 nm": 2.0, "700 to 1350 nm": 14}, "mean_interband_ε2_from_800_to_2500_nm": 7.9}, "ground_state": {"method": "r²SCAN", "program": "dft", "energy_above_hull_meV_per_atom": 3, "magnetic_order": "none"}, "notes_on_the_results": {"notes": ["The free electrons' plasma energy is 2.33 eV (3.4 along a, 1.5 along b and 1.5 along c). The plasmon is given for light polarised along a, where the crystal conducts best. With the transitions between bands, the lowest plasmon lies at 1.34 eV, where that polarisation's ε₁ rises through zero and ε₂, with the free electrons' part, is 1.9. By axis, the lowest plasmons are: 1.34 eV along a, 1.61 eV (a zero at 0.33 eV is too damped) along b and none under 8 eV (a zero at 0.31 eV is too damped) along c.", "Up to 8 eV, the mean ε₂ of the transitions between bands has local peaks of 15 at 0.7 eV and 9.7 at 4.0 eV. For light polarised along a, the ε₂ of the transitions between bands is already over 1 at 0.3 eV, the lowest energy that is looked at, so no onset is given. But it falls under 1 higher up. Counting only energies below 5 eV, it stays there longest from 1.91 eV, and that stretch ends at 2.66 eV. It is over 1 at the plasmon, so no clear window, in which it would stay under 1, opens there.", "At 633 nm, depending on the polarisation, it reflects 12% along a, 9% along b and 17% along c, a contrast of 8 points.", "Between 0.5 and 5 eV, a small sphere of it in water absorbs with its most prominent peak at 1.50 eV, where its cross-section for each volume is 21 μm² per μm³ and ε is −2.3 + 2.8i for the polarisation that absorbs most. By 5 eV that cross-section has risen further, to 32. The sphere's plasmon needs ε₁ near −3.5 and a small ε₂.", "From 0.39 eV to 0.62 eV the crystal is hyperbolic: ε₁ is negative for one polarisation and positive for another, and in both larger in size than ε₂. The loss matters least at 0.47 eV, where ε is −40 + 16i along a, 17 + 7.1i along b and 4.6 + 22i along c. Its lower end is set by the positive ε₁, and just beyond it ε is 6.6 + 7.0i along b. Its upper end is set by the positive ε₁, and just beyond it ε is 25 + 26i along b."]}, "run_times": {"this_property": ["r²SCAN single point with independent-particle optics (14 atoms, 192 k-points, 129 empty bands): 96 min on 4 vCPUs (AMD EPYC)."]}}